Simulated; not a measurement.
{"formula": "Fe6Co", "space_group": "C2/m", "property": "magnetic moments under pressure", "method": {"name": "r²SCAN, from cells of slightly less and more volume with the shape and atoms relaxed, at 0 K", "program": "dft", "known_error": "In our tests of r²SCAN on three strongly magnetic metals, the net moment's fall with pressure was within 12% of the measured one in two of them, but three times too small in YFe₂, and in 29 crystals whose d ln m/d ln V was 1 or more, another meta-GGA found no magnetic order in half, and typically differed by a factor of two in the rest."}, "notes": ["The remaining notes are on the crystal's structure and ground state.", "r²SCAN puts the magnetic metals Cr, Fe and Co too low in energy beside many of their compounds, so one that has been made can seem unstable, most of all where that element is among its competing phases.", "r²SCAN can give a metal moments that are too large, or that the real one lacks, and can choose the wrong order."], "structure": {"cell": {"a": 9.049, "b": 2.841, "c": 6.37, "beta": 97.97}, "sites": [["Fe", "4i", 0.1433, 0, 0.4308], ["Fe", "4i", 0.2898, 0, 0.8591], ["Fe", "4i", 0.429, 0, 0.282], ["Co", "2a", 0, 0, 0]], "relaxed_in": "r²SCAN", "starting_structure": "a calculated one from the Alexandria database"}, "values": {"log_moment_slope_with_log_volume": 0.49, "hydrostatic_bulk_modulus_GPa": 187}, "ground_state": {"method": "r²SCAN", "program": "dft", "energy_above_hull_meV_per_atom": 1, "magnetic_order": "ferromagnetic"}, "notes_on_the_results": {"notes": ["With 2% less and more volume (steps of 0.02 in ln V), and the shape and atoms relaxed, in the same magnetic order, the pressure changes by +3.91 and −3.56 GPa, which is a bulk modulus of 187 GPa. Each 1% of volume changes a by 0.34%, b by 0.33% and c by 0.33%, and the angles too.", "The integral of the spin density's size, which is 2.85 μB per atom, changes by −0.99% when squeezed and by +0.98% when stretched, so d ln m/d ln V is 0.49. The net moment changes by −0.130 and +0.128 μB per formula unit."]}, "run_times": {"this_property": ["r²SCAN relaxation in a fixed cell, 9 runs (7 atoms, 1,152 k-points, spin-polarised): from 12 s (1 step) to 36 s (3 steps) on 16 vCPUs, summing to 3.4 min."]}}